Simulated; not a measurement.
{"formula": "CaSb2F8", "space_group": "C2/m", "property": "lattice thermal conductivity", "of": {"temperature_K": 600}, "method": {"name": "the phonons' Boltzmann equation by relaxation times, with three-phonon and isotope scattering, and wave-like tunnelling between branches, on forces from r²SCAN+rVV10", "program": "The DFT code and phono3py 4.13, with our own scripts for the force constants", "known_error": "In our tests near 300 K, some in PBEsol, crystals that were too anharmonic for this method or had imaginary modes came out at 0.3 to 4 times the measured value."}, "notes": ["The crystal is taken as perfectly ordered, and any mixing of its elements on one kind of site, as in a solid solution, would usually lower the conductivity, and greatly if their masses differ widely.", "An element's sites are numbered in the order in which the structure lists them.", "Wavevectors q are in the reciprocal axes of the conventional cell.", "The values leave out spin–orbit coupling.", "The remaining notes are on the crystal's structure and ground state.", "The gap of a halide in r²SCAN+rVV10 is typically 25 to 35% too narrow, by our tests."], "caution": "Some of these results are doubtful; see the notes after them.", "values": {"conductivity_W_per_m_K": null}, "structure": {"cell": {"a": 9.615, "b": 7.192, "c": 5.158, "beta": 106.9}, "sites": [["Ca", "2a", 0, 0, 0], ["Sb", "4i", 0.3389, 0, 0.6805], ["F", "4i", 0.1377, 0, 0.7041], ["F", "4i", 0.3891, 0, 0.0806], ["F", "8j", 0.1554, 0.2121, 0.2395]], "relaxed_in": "r²SCAN+rVV10", "starting_structure": "a calculated one from the Alexandria database"}, "ground_state": {"method": "r²SCAN+rVV10", "program": "dft", "energy_above_hull_meV_per_atom": 23, "magnetic_order": "none"}, "notes_on_the_results": {"notes": ["The conductivity isn't settled, since the fitted force constants give imaginary phonons, among them one of 13i cm⁻¹ at q = (0, 0, 1/2) (in the Brillouin zone of C2/m), with 99% of its kinetic energy on F (51% on F3 and 29% on F2), so the crystal may be unstable at 0 K in this method, though the error from the fit or the k-points can be as large in a soft mode.", "With the imaginary modes simply left out, phono3py gives 1.1 W/(m K) at 600 K, as a mean over directions, with principal values from 0.86 to 1.3. That is by relaxation times and tunnelling, and without four-phonon scattering. It may be far off, and counts as no value. In our test in DFT, five real crystals with modes of up to 110i cm⁻¹ came out at 0.3 to 1.9 times their measured conductivities.", "Its harmonic spectrum, by frozen waves, leaves it unsettled whether any mode is imaginary. The lowest came out at 16i cm⁻¹ at q = (0, 0, 1/2)."]}, "run_times": {"this_property": ["Drawing of randomly displaced supercells: 2 s on 4 vCPUs (AMD EPYC).", "r²SCAN+rVV10 single point, 76 runs: from 4 s (55 atoms, 4 k-points) to 12 s (55 atoms, 9 k-points) on 16 vCPUs (AMD EPYC), summing to 10 min.", "r²SCAN+rVV10 single point, 56 runs: from 8 s (33 atoms, 4 k-points) to 14 s (44 atoms, 4 k-points) on 4 vCPUs (AMD EPYC), summing to 11 min.", "r²SCAN DFPT permittivity and Born charges with their ground state (11 atoms, 60 k-points, further k-points of its own for the field's response): 9 s on 16 vCPUs (AMD EPYC).", "phono3py, harmonic phonons, after a fit of force constants to given forces (11 atoms, 770 q-points): 56 s on 16 vCPUs (AMD EPYC).", "phono3py, phonon Boltzmann transport by relaxation times with three-phonon scattering, after a fit of force constants to given forces (11 atoms, 770 q-points): 3.2 min on 16 vCPUs (AMD EPYC).", "Together these used 4.7 vCPU-hours."]}}